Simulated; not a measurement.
{"material": "Cu₉In₄", "family": "compounds of solder joints and wire bonds", "design": {"compound": "Cu9In4", "pad": "Cu", "solder": "In"}, "formula": "Cu9In4", "started_from": "a structure of the plain compound from a list of calculated crystals, which a learned potential may have relaxed", "space_group_of_that_start": "P-43m", "method": "r²SCAN, at 0 K, with the cell and atoms relaxed and without spin–orbit coupling", "check_against_measurements": {"summary": "For plain compounds the change of volume passed its check against diffraction, where differences between two missed by 1.6 percentage points (root mean square, 106 crystals), or 2.1 for those of Fe and Co (19). Differences in the heat missed calorimetry's by 11 kJ for each mole of atoms on 44 crystals, and by 9 on 8 of Fe and Co. Young's modulus was compared with measurements on 15, one of them calculated in another structure, while Fe₃Al, tried later, gave no value. The energy above rivals is unchecked.", "properties": {"change of volume": {"bar": "met", "least_change_taken_as_resolved": "2.2 percentage points"}, "heat of reaction": {"bar": "missed, with an error in a change of 11 kJ for each mole of atoms, against a bar of 8 and 27 for predicting no change", "least_change_taken_as_resolved": "11.1 kJ/mol of atoms"}, "Young's modulus": {"bar": "missed, with an error in a ratio of a factor of 1.33, against a bar of 1.22 and 1.58 for predicting no change", "least_change_taken_as_resolved": "34%"}}}, "warnings": "The compound is in the lowest of the ordered structures that were tried, which isn't always the one that is known, and it may form only when hot or under pressure. Most measured compounds of Cu, Ni, Fe and Co give out more heat than is calculated, so a positive heat needn't mean that one doesn't form. The rivals are the elements and a list of binary compounds, calculated in the same way, with no solid solutions or ternary compounds. Phonons aren't tested.", "volume_change_on_forming_from_the_solid_elements_percent": -9.65, "heat_of_formation_kJ_per_mole_of_atoms": -2.19, "energy_above_its_rivals_kJ_per_mole_of_atoms": 1.43, "rivals_lowest_mixture_by_shares_of_the_atoms": {"In": 0.011, "Cu7In3": 0.989}, "largest_move_of_an_atom_on_relaxing_angstrom": 0.1, "largest_strain_of_the_cells_shape_percent": 0.0, "passes_the_test_of_stability": true, "test_of_stability": "On relaxing, no atom moves by over 0.6 Å and the cell's shape strains by at most 12%. The crystal also lies at most 5 kJ for each mole of atoms above its rivals, or, if the compound without additives already lies above its own rivals, at most 5 kJ more than that.", "volume_cubic_angstrom_per_atom": 14.46, "density_g_per_cm3": 9.109, "structure_before_relaxing": {"cell_angstrom": [[9.1878, 0.0, 0.0], [0.0, 9.1878, 0.0], [0.0, 0.0, 9.1878]], "symbols": ["In", "In", "In", "In", "In", "In", "In", "In", "In", "In", "In", "In", "In", "In", "In", "In", "Cu", "Cu", "Cu", "Cu", "Cu", "Cu", "Cu", "Cu", "Cu", "Cu", "Cu", "Cu", "Cu", "Cu", "Cu", "Cu", "Cu", "Cu", "Cu", "Cu", "Cu", "Cu", "Cu", "Cu", "Cu", "Cu", "Cu", "Cu", "Cu", "Cu", "Cu", "Cu", "Cu", "Cu", "Cu", "Cu"], "fractional_positions": [[0.19174, 0.53578, 0.19174], [0.80826, 0.53578, 0.80826], [0.19174, 0.80826, 0.46423], [0.87307, 0.12693, 0.87307], [0.80826, 0.19174, 0.46423], [0.19174, 0.19174, 0.53578], [0.80826, 0.80826, 0.53578], [0.46423, 0.80826, 0.19174], [0.53578, 0.19174, 0.19174], [0.46423, 0.19174, 0.80826], [0.12693, 0.12693, 0.12693], [0.80826, 0.46423, 0.19174], [0.53578, 0.80826, 0.80826], [0.12693, 0.87307, 0.87307], [0.19174, 0.46423, 0.80826], [0.87307, 0.87307, 0.12693], [0.67926, 0.96823, 0.32074], [0.32074, 0.67926, 0.96823], [0.35858, 0.0, 0.0], [0.5, 0.5, 0.85707], [0.33034, 0.33034, 0.33034], [0.03177, 0.32074, 0.32074], [0.40203, 0.40203, 0.59797], [0.03177, 0.67926, 0.67926], [0.83109, 0.1689, 0.1689], [0.40203, 0.59797, 0.40203], [0.5, 0.85707, 0.5], [0.5, 0.14293, 0.5], [0.67926, 0.03177, 0.67926], [0.66966, 0.33034, 0.66966], [0.67926, 0.67926, 0.03177], [0.1689, 0.16891, 0.8311], [0.67926, 0.32074, 0.96823], [0.85707, 0.5, 0.5], [0.5, 0.5, 0.14293], [0.32074, 0.03177, 0.32074], [0.59797, 0.59797, 0.59797], [0.0, 0.0, 0.35858], [0.64142, 0.0, 0.0], [0.96823, 0.67926, 0.32074], [0.0, 0.64142, 0.0], [0.66966, 0.66966, 0.33034], [0.16891, 0.8311, 0.1689], [0.59797, 0.40203, 0.40203], [0.32074, 0.96823, 0.67926], [0.0, 0.0, 0.64142], [0.32074, 0.32074, 0.03177], [0.14293, 0.5, 0.5], [0.0, 0.35858, 0.0], [0.33034, 0.66966, 0.66966], [0.96823, 0.32074, 0.67926], [0.8311, 0.83109, 0.8311]]}, "structure_after_relaxing": {"cell_angstrom": [[9.0934, 0.0, 0.0], [0.0, 9.0934, 0.0], [0.0, -0.0, 9.0934]], "symbols": ["In", "In", "In", "In", "In", "In", "In", "In", "In", "In", "In", "In", "In", "In", "In", "In", "Cu", "Cu", "Cu", "Cu", "Cu", "Cu", "Cu", "Cu", "Cu", "Cu", "Cu", "Cu", "Cu", "Cu", "Cu", "Cu", "Cu", "Cu", "Cu", "Cu", "Cu", "Cu", "Cu", "Cu", "Cu", "Cu", "Cu", "Cu", "Cu", "Cu", "Cu", "Cu", "Cu", "Cu", "Cu", "Cu"], "fractional_positions": [[0.19187, 0.53604, 0.19187], [0.80813, 0.53604, 0.80813], [0.19187, 0.80813, 0.46396], [0.86662, 0.13338, 0.86662], [0.80813, 0.19187, 0.46396], [0.19187, 0.19187, 0.53604], [0.80813, 0.80813, 0.53604], [0.46396, 0.80813, 0.19187], [0.53604, 0.19187, 0.19187], [0.46396, 0.19187, 0.80813], [0.13338, 0.13338, 0.13338], [0.80813, 0.46396, 0.19187], [0.53604, 0.80813, 0.80813], [0.13338, 0.86662, 0.86662], [0.19187, 0.46396, 0.80813], [0.86662, 0.86662, 0.13338], [0.67392, 0.97162, 0.32608], [0.32608, 0.67392, 0.97162], [0.35737, -0.0, -0.0], [0.5, 0.5, 0.85216], [0.33048, 0.33048, 0.33048], [0.02838, 0.32608, 0.32608], [0.4024, 0.4024, 0.5976], [0.02838, 0.67392, 0.67392], [0.83448, 0.16552, 0.16552], [0.4024, 0.5976, 0.4024], [0.5, 0.85216, 0.5], [0.5, 0.14784, 0.5], [0.67392, 0.02838, 0.67392], [0.66952, 0.33048, 0.66952], [0.67392, 0.67392, 0.02838], [0.16552, 0.16552, 0.83448], [0.67392, 0.32608, 0.97162], [0.85216, 0.5, 0.5], [0.5, 0.5, 0.14784], [0.32608, 0.02838, 0.32608], [0.5976, 0.5976, 0.5976], [-0.0, -0.0, 0.35737], [0.64263, -0.0, -0.0], [0.97162, 0.67392, 0.32608], [-0.0, 0.64263, -0.0], [0.66952, 0.66952, 0.33048], [0.16552, 0.83448, 0.16552], [0.5976, 0.4024, 0.4024], [0.32608, 0.97162, 0.67392], [-0.0, -0.0, 0.64263], [0.32608, 0.32608, 0.02838], [0.14784, 0.5, 0.5], [-0.0, 0.35737, -0.0], [0.33048, 0.66952, 0.66952], [0.97162, 0.32608, 0.67392], [0.83448, 0.83448, 0.83448]]}, "hill_moduli_GPa": {"young": 141.5, "bulk": 120.4, "shear": 54.2}, "elastic_constants_in_the_relaxed_structures_axes_GPa": [[187.8, 86.7, 86.7, -0.0, -0.0, 0.0], [86.7, 187.8, 86.7, -0.0, -0.0, 0.0], [86.7, 86.7, 187.8, -0.0, -0.0, 0.0], [-0.0, -0.0, -0.0, 56.8, 0.0, -0.0], [-0.0, -0.0, -0.0, 0.0, 56.8, -0.0], [0.0, 0.0, 0.0, -0.0, -0.0, 56.8]], "elasticity": "Voigt order xx, yy, zz, yz, xz, xy, with engineering shears, from stresses under strains of about 1% with the atoms relaxed. The moduli are Hill's means for random grains.", "run_times": ["r²SCAN relaxation of the cell, 2 runs (52 atoms): 519 to 750 s each on 16 vCPUs (AMD EPYC, Intel Xeon).", "r²SCAN relaxation in a strained cell, 2 runs (52 atoms): 1,872 to 2,861 s each on 16 vCPUs (AMD EPYC, Intel Xeon).", "r²SCAN relaxation in a strained cell (52 atoms): 1,265 s on 60 vCPUs (AMD EPYC).", "r²SCAN bands in the DFT code (52 atoms): 98 s on 16 vCPUs (Intel Xeon)."]}